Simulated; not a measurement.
{"formula": "Cs2RbHg3F12", "space_group": "C2", "property": "magnetic ground state among collinear orders", "method": {"name": "r²SCAN", "program": "dft", "known_error": "On insulators without a U in our tests, it told rightly whether a magnet has a net moment or is an antiferromagnet in 124 of 135, missed measured ordered moments by 0.4 μB on average, and gave an order to 9 of 22 that really have none. Its competing phases and elements may have used any of our builds. Put on one zero, their energies agreed within 0.13 meV per atom in nine of ten, but about one magnetic run in fifty ended in another state."}, "notes": ["The moments are spins alone, and a site's is that within a sphere whose radius is about 0.4 of its atom's shortest bond.", "A label such as Hg2 counts that element's sites, in the structure's order.", "The values with spin–orbit coupling rest on a further run, with no atom moved and the spins started along c. All the others leave it out.", "The crystal's structure is within 0.1 Å of space group C2/m."], "caution": "Some of these results are doubtful; see the notes after them.", "values": {"magnetic_order": "antiferromagnetic", "kind_of_order_is_decided_in_this_method": true, "net_moment_μB_per_formula_unit": 0.0, "site_moments_μB": {"Hg2": [0.24, -0.24], "Hg1": [0.29, -0.29], "F2": [0.13, -0.13], "F3": [0.16, -0.16], "F6": [0.14, -0.14], "F5": [0.14, -0.14]}, "with_spin_orbit": {"sizes_of_spin_moments_μB": {"Hg": 0.25, "F": {"from": 0.01, "to": 0.15}}}, "without_it_on_the_same_k_points": {"sizes_of_spin_moments_μB": {"Hg": 0.26, "F": {"from": 0.01, "to": 0.16}}}, "list_of_orders_from_another_structure_or_filling": [{"order": "the ground state's order (spins opposed in 2/3 of the Hg–Hg pairs at 4.07 Å and 1/3 at 6.61 Å)", "energy_meV_per_magnetic_atom": -4.0}, {"order": "spins opposed in 2/3 of the Hg–Hg pairs at 4.07 Å and 2/3 at 6.61 Å (0.2 μB on only 1/3 of the Hg)", "energy_meV_per_magnetic_atom": -3.9}, {"order": "no moments", "energy_meV_per_magnetic_atom": 0}]}, "structure": {"cell": {"a": 13.65, "b": 8.131, "c": 7.38, "beta": 120.68}, "sites": [["Cs", "4c", 0.1211, 0, 0.3853], ["Rb", "2a", 0, 0.4988, 0], ["Hg", "2b", 0, 0.4976, 0.5], ["Hg", "4c", 0.2498, 0.2495, 0.9994], ["F", "4c", 0.0632, 0.2969, 0.7455], ["F", "4c", 0.0637, 0.6979, 0.7457], ["F", "4c", 0.1407, 0.4967, 0.4776], ["F", "4c", 0.1789, 0.9989, 0.9719], ["F", "4c", 0.2046, 0.3014, 0.2142], ["F", "4c", 0.2047, 0.6977, 0.2147]], "relaxed_in": "r²SCAN", "starting_structure": "a calculated one from the Alexandria database"}, "ground_state": {"method": "r²SCAN", "program": "dft", "energy_above_hull_meV_per_atom": 23}, "notes_on_the_results": {"notes": ["By their coarse meshes of k-points, the list's energies can be several meV off.", "The runs in the list of orders had another structure, spin state or filling of the orbitals than the ground state, so their energies don't measure the coupling of its spins.", "The crystal's relaxation began in space group R-3m with 18 atoms in the primitive cell, and didn't keep that symmetry.", "Spins are opposed in all of the Hg1–Hg2 pairs at 4.06 Å and in all of the Hg2–Hg2 pairs at 4.07 Å. The spins form (010) layers 2.0 Å apart, two up and two down.", "This is the lowest state found from 13 collinear starts. The list's distances and energies, per Hg, are from rougher runs with fewer k-points, on one structure from earlier in the search, far from the final one. With the two compared states relaxed and with the full k-points, this state lies 10.5 meV per Hg below parallel spins.", "Parallel spins gain 37 meV per Hg by a distortion that changes the crystal's symmetry, to which an opposed order led, and the comparison allows for that.", "The ground state's band edges weren't searched for again with spin–orbit coupling, so its gap with that may be too wide.", "In r²SCAN, a gap as narrow as this crystal's is often half the real one, or less."]}}